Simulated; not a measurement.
{"formula": "C11H9F2NO2", "space_group": "P-1", "property": "relaxed structure and formation energy", "method": {"name": "r²SCAN+rVV10", "program": "dft", "known_error": "On molecular and organic crystals with hydrogen in our tests, none with a Hubbard U, it put 14 formation energies 0.1 eV per atom below their measured enthalpies, and made volumes 5% too small, on average. Its competing phases and elements may have used any of our builds. Put on one zero, their energies agreed within 0.13 meV per atom in nine of ten, but about one magnetic run in fifty ended in another state."}, "notes": ["The hull is built from a list of measured and predicted phases of these elements, in the same method. Most of those were relaxed by a learned potential and then loosely by DFT, which in a few left the potential's cell as it was.", "The formation energy leaves out zero-point energy, which matters with so much hydrogen, and in our tests those of compounds rich in N–H bonds lay 0.06 to 0.19 eV per atom below their measured enthalpies.", "The cohesive energy is relative to free atoms, and not to free molecules.", "An organic compound can lie far above the hull and still keep, since its bonds change only over high barriers.", "The groups are judged by their atoms' distances, and leave out bonds to metals.", "A label such as C1 counts that element's sites, in the structure's order.", "The formation energy is relative to graphite, H₂ molecules, O₂ molecules, N₂ molecules and F₂ molecules.", "Our list of phases has no other structure of this formula, so none was compared.", "In a crystal of molecules, the gap in r²SCAN+rVV10 was typically 35 to 45% narrower than by G₀W₀ in our tests."], "structure": {"cell": {"a": 5.26, "b": 7.894, "c": 12.194, "alpha": 109.84, "beta": 92.55, "gamma": 101.47}, "sites": [["C", "2i", 0.0076, 0.0982, 0.1744], ["C", "2i", 0.0099, 0.0771, 0.2822], ["C", "2i", 0.2135, 0.6669, 0.1886], ["C", "2i", 0.227, 0.2006, 0.1442], ["C", "2i", 0.2368, 0.1615, 0.3633], ["C", "2i", 0.2665, 0.6621, 0.3786], ["C", "2i", 0.3103, 0.1718, 0.4791], ["C", "2i", 0.3682, 0.7568, 0.1145], ["C", "2i", 0.4381, 0.7204, 0.4873], ["C", "2i", 0.4532, 0.2864, 0.2216], ["C", "2i", 0.4548, 0.2665, 0.3312], ["H", "2i", 0.0307, 0.7123, 0.2012], ["H", "2i", 0.1608, 1.0018, 0.6957], ["H", "2i", 0.1658, 0.9633, 0.8891], ["H", "2i", 0.1718, 0.5167, 0.1466], ["H", "2i", 0.1783, 0.5797, 0.5757], ["H", "2i", 0.1961, 0.1117, 0.5335], ["H", "2i", 0.2163, 0.2134, 0.0586], ["H", "2i", 0.4249, 0.9078, 0.1527], ["H", "2i", 0.3781, 0.6337, 0.8007], ["O", "2i", 0.0449, 0.5668, 0.3605], ["O", "2i", 0.3755, 0.7251, 0.2983], ["N", "2i", 0.3528, 0.6641, 0.5768], ["F", "2i", 0.2224, 0.7069, 0.0082], ["F", "2i", 0.4092, 0.3087, 0.9068]], "relaxed_in": "r²SCAN+rVV10", "before_relaxation": {"source": "a measured one from the Crystallography Open Database", "space_group": "P-1", "cell": {"a": 5.574, "b": 8.088, "c": 12.31, "alpha": 107.2, "beta": 93.66, "gamma": 103.64}, "sites": [["C", "2i", 0.0193, 0.1094, 0.181], ["C", "2i", 0.0237, 0.0906, 0.288], ["C", "2i", 0.2106, 0.6733, 0.1939], ["C", "2i", 0.2296, 0.2046, 0.1484], ["C", "2i", 0.2457, 0.1708, 0.3665], ["C", "2i", 0.2654, 0.6648, 0.3823], ["C", "2i", 0.3193, 0.1807, 0.4811], ["C", "2i", 0.3588, 0.7585, 0.12], ["C", "2i", 0.4369, 0.7194, 0.4882], ["C", "2i", 0.4488, 0.2859, 0.2226], ["C", "2i", 0.4539, 0.2681, 0.3319], ["H", "2i", 0.0603, 0.7135, 0.2042], ["H", "2i", 0.1174, 0.974, 0.6916], ["H", "2i", 0.1271, 0.9424, 0.871], ["H", "2i", 0.1634, 0.5436, 0.16], ["H", "2i", 0.2103, 0.6011, 0.5785], ["H", "2i", 0.2207, 0.129, 0.5269], ["H", "2i", 0.2211, 0.2131, 0.0746], ["H", "2i", 0.4068, 0.8894, 0.155], ["H", "2i", 0.4118, 0.6496, 0.7991], ["O", "2i", 0.0522, 0.5736, 0.3662], ["O", "2i", 0.3684, 0.7273, 0.3018], ["N", "2i", 0.3567, 0.6659, 0.5785], ["F", "2i", 0.2187, 0.7106, 0.0162], ["F", "2i", 0.4371, 0.3014, 0.8987]]}}, "values": {"formation_energy_eV_per_atom": -0.373, "energy_above_hull_meV_per_atom": 262, "cohesive_energy_eV_per_atom": 5.1, "band_gap_eV": 2.78, "gap_is_direct": false, "least_direct_gap_eV": 2.85, "density_g_per_cm3": 1.61, "volume_Å3_per_atom": 9.27, "magnetic_order": "none", "covalent_groups_of_non_metals_per_formula_unit": {"C11H9F2NO2": 1}, "dimensions_of_bonding": 0, "is_polar": false, "nearest_neighbours_Å": {"H–N": 1.02, "C–H": 1.08, "C–O": 1.22, "C–N": 1.36, "C–F": 1.37, "C–C": 1.38}, "neighbours": {"C1, C2, C4, C7 and C10": "1 H at 1.08 to 1.09 Å and 2 C at 1.38 to 1.42 Å (C–C–C 107 to 122°)", "C3": "2 H at 1.09 Å (110° apart), 1 O at 1.43 Å and 1 C at 1.50 Å (O–C–C 106°)", "C5": "3 C (1 at 1.41, 1 at 1.42 and 1 at 1.43 Å)", "C6": "2 O at 1.22 and 1.34 Å and 1 C at 1.45 Å", "C8": "1 H at 1.09 Å, 2 F at 1.37 Å and 1 C at 1.50 Å", "C9 and C11": "1 N at 1.36 to 1.37 Å and 2 C at 1.38 to 1.45 Å", "H1, H2, H3, H4, H6, H7, H8 and H9": "1 C at 1.08 to 1.09 Å", "H5": "1 N at 1.02 Å, facing 1 O at 1.86 Å (N–H···O 152°)", "O1": "1 C at 1.22 Å", "O2": "2 C at 1.34 and 1.43 Å (115° apart)", "N": "1 H at 1.02 Å and 2 C at 1.36 and 1.37 Å (C–N–C 109°)", "F1 and F2": "1 C at 1.37 Å"}, "lowest_mixture_of_other_formulas": [{"formula": "C", "share_of_atoms": 0.44}, {"formula": "NH4HF2", "space_group": "Pmna", "share_of_atoms": 0.32, "formation_energy_eV_per_atom": -1.183, "structure_is_from": "the Materials Project"}, {"formula": "H2O", "space_group": "R-3", "share_of_atoms": 0.24, "formation_energy_eV_per_atom": -1.067, "structure_is_from": "the Materials Project"}], "energy_above_that_mixture_meV_per_atom": 262}, "measured": ["Measured at an unlisted temperature: a = 5.574 Å, b = 8.088 Å, c = 12.310 Å, α = 107.20°, β = 93.66° and γ = 103.64° (Peng et al., Organic letters, 2017; COD 1547602). The relaxed volume is 9.1% smaller. In the measured cell, the relaxed fractional coordinates put every atom but H within 0.21 Å of its measured place, and every H within 0.29 Å. A measured place of H is often rough, above all where it was found with X-rays, which hardly see H and put it too near the atom that it is bonded to."], "notes_on_the_results": {"notes": ["DFT reaches this structure both by itself and after a learned potential has taken the relaxation's first steps. No distortion of lower symmetry was looked for, except any that an order of spins or orbitals brings, so the crystal may be unstable against one.", "Its volume ends 9% smaller than in the measured structure from which it began. The calculation leaves out thermal and zero-point expansion.", "The strongest bonds, judged by their lengths, form separate C₁₁H₉O₂NF₂ groups, and the shortest contact between those is H–O at 1.86 Å. Between atoms other than H it is O–N at 2.80 Å.", "No moments survive from a start with parallel spins.", "The band gap is indirect, from the zone-boundary point k = (0, 0.5, 0) to the zone-boundary point k = (0.5, −0.5, 0). The least direct gap lies at the zone-boundary point k = (0, 0.5, −0.5). Here k is in the reciprocal axes of the conventional cell."]}, "run_times": {"relaxation_and_ground_state": ["The learned potential PET-MAD, first guess at the structure, which DFT may not use (50 atoms): 40 s on 4 vCPUs (AMD EPYC).", "r²SCAN+rVV10 single point, 2 runs (50 atoms, 24 k-points, spin-polarised): 14 to 15 s each on 16 vCPUs (AMD EPYC).", "r²SCAN+rVV10 relaxation, 5 runs (50 atoms): from 10 s (16 k-points, 2 steps) to 29 s (24 k-points, 16 steps) on 16 vCPUs (AMD EPYC), summing to 94 s.", "r²SCAN+rVV10 single point with band energies, 2 runs (50 atoms, 24 k-points): 14 s (bands at 67 k-points) and 21 s (bands at 111 k-points) on 16 vCPUs (AMD EPYC).", "Together these used 45 vCPU-minutes."]}}